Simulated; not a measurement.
{"film": "Mo3Si", "face": "Mo₃Si(110)", "precursor": "MoF5", "co_reactants": ["SiHCl3", "H2"], "about": "A calculated cycle of thermal atomic layer deposition (ALD), in growth on one face of the film itself, so it says nothing of nucleation on another material. Its values are calculated, and use a measurement only where they say so. The precursor and the process may never have been tried, and volatility wasn't calculated. * marks an adsorbed species, (g) a gas and (s) a solid. Formulas show which atoms are joined, and no multiple bonds.", "caveat": "In rev-vdW-DF2's tests of this slab with Cl, CO and an adatom, a finer k-mesh than the energies' moved an energy of adsorption by up to 0.008 eV (0.5%), a wider cell (where the site was the same) by 0.005 eV (0.3%), and more held layers by 0.05 eV (3.1%), where the percentages are of those energies' mean size.", "series": ["Thermal ALD on Mo₃Si(110) with SiHCl3 and then H2, in which the metal's precursor changes", "Thermal ALD on Mo₃Si(110) from MoF5, in which the co-reactant changes", "Thermal ALD from MoF5 and SiHCl3 and then H2, in which the film or its face changes"], "conditions": "MoF5 at 10 Pa for 2 s, then SiHCl3 at 100 Pa for 10 s, then H2 at 100 Pa for 10 s, each followed by 5 s in vacuum. Single MoF5 units are in equilibrium with larger molecules, which are taken to land as such units with no barrier.", "method": {"slab": "The slab was cut from the crystal at rev-vdW-DF2's lattice (a = 4.891 Å), and is 6.7 Å thick, with its lowest 44% of atoms held and Si outermost. In rev-vdW-DF2 it had the lowest surface energy of 15 endings of 5 low-index faces that aren't polar, each in its smallest cell, at chemical potentials midway between those of the film's equilibria with its two neighbouring solids.", "dft": "Plane-wave PAW DFT in our DFT code. Each adsorbed fragment and each step was calculated alone on a slab about 11 to 14 Å wide. Learned potentials proposed poses and paths, and rev-vdW-DF2 gave the structures and the adsorbates' harmonic vibrations. r²SCAN+rVV10, optB88-vdW and RPBE are single points on those. optB88-vdW is close kin to rev-vdW-DF2, so their agreement shows little. RPBE has no dispersion, and can leave a molecule unbound on those structures, which acts as a false barrier to its landing, so its kinetics means little for bulky precursors.", "network": "The steps were listed by rule: the loss of each ligand, the scissions of small fragments, chosen transfers of H and of ligands, and the ways to volatile products. A step outside that list may be faster. A metal complex or silane that any of our cycles doses is taken only in the pose in which it lands, even where a step makes it on the face. Some have a form that is lower by 0.2 to about 2 eV, so such a step can be far too slow.", "rates": "Harmonic transition-state theory, on the adsorbates' own modes less a saddle's lowest, with those under 50 cm⁻¹ raised to that, and ideal gases with their full entropy. There's no tunnelling, and equivalent paths count once. Diffusion and a molecule's landing in its adsorbed state are assumed to have no barrier. An atom joins or leaves a solid, with no barrier, as a bare adatom. On a flat face a lone one usually lies well above the solid, so the last ligand may leave more easily at a real step or island. A metal atom can also do so with one of the face's O, as at a kink, and in a further run with one halogen. Either can give etching, which may or may not be real. Where DFT's layers of a compound film's own elements, or of Al or Zn, gather into islands, atoms also pass straight between those and the solids, which can speed etching as well as growth, though a step's values are a lone adatom's. Other atoms first have to leave theirs.", "simulation": "Our own mean-field rate equations, with 15 sites a nm² and nothing fitted to measurements, ran from the clean face for up to 100 cycles. Residues can go on building up for thousands, so even a growth that isn't marked as still changing may later fall, or stop. By-products never return, one with a metal, Si or B but no C or H leaves no faster than its vapour pressure in that functional allows (where it isn't also a reactant, and the calculated solids and 100 Pa of O2 can make it up; RPBE's is often many powers of ten above the others', and can give false etching), and the face keeps its structure. In a cycle, residues stay on top and block the face, and a solid that their chemical potentials favour is only noted. The precursor was also run by itself, on the steps that all its cycles on this face share, and once more with its metal's carbides, nitrides, oxides and phosphides free to grow and one atomic layer of the film within reach. Any carbon of its own can also become graphite, with no barrier, in a third such run, and in no other. In those three its own O, and its N except on a nitride, are crowded as its other fragments are. No other solid has a surface of its own, so the model can miss the growth of an oxide that ends a real window. The cycles ended sooner only where they repeated exactly, or were very slow to integrate. Any others are marked as still changing if their deposit varied by over 5% plus 0.005 atoms a nm² in the last 30, unless they swing. A swing's mean can depend on the time steps. The metal and each calculated compound of the film's two elements can grow, with no barrier to nucleation or to mixing, though a bare metal atom reaches a compound only through its pure solid, and one atomic layer of the earlier film can react in each cycle, or in the whole of a reactant's run by itself. Many windows rest on that depth. Si or B that nothing takes up stays adsorbed, so its dose limits itself by assumption. Bare foreign adatoms that are under 1e-20 a site name no solid, unless the face also holds islands of them, or bare carbon chains.", "crowding": "A fragment's binding weakens as in DFT's layers of it, or of one with the same two or more atoms other than H, and steeply beyond the densest, which a small cell can make too sharp for a large ligand. Any other, and NH3, is raised by the layer's spreading pressure times its van der Waals footprint, and if it's volatile by at most its binding. Any attraction in DFT's layers is left out, unless single atoms gather into islands. A gas with a calculated vapour pressure counts as volatile above 1e-4 Pa, a sharp switch that can itself start or stop the growth. Only this cycle's own layers lend their curves, so another cycle on this face may crowd the same fragment differently. A molecule that may lie on top of the layer takes almost no room, so one that evaporates slowly can pile up past a layer. A metal complex's saddle is raised as its reactants are, and any other by the mean of its two sides. There are no hydrogen bonds between unlike species, so NH3 and H2O are hindered too much. In 5678 of our rev-vdW-DF2 calculations of a fragment or a saddle in a layer of another, made after this rule was chosen, the mean rise was 0.52 eV, and 0.80 eV by this rule, whose mean error was 0.50 eV (77% of the rises' mean size). 40% of those layers were of O, CO, Cl or F, and 75% on pure metals. A full layer can jam, since a step's products need their whole size in it, which can give a false lack of growth. Growth can be very sensitive to those sizes: making one residue 7% smaller cut one cycle's a hundredfold, and giving fragments that differ only in H their own sizes, in place of one, moved some onsets by over 200 K, in several functionals alike. The model also assumes that H crowds only H, that bare metal atoms crowd only each other, that a co-reactant's own O, N, halogen, Si, B, Al or Zn species crowd only each other (but for O beside a halide or oxide precursor), and that all the rest crowd each other. In DFT's layers those groups do crowd each other. The assumption stands in for a real layer's defects and for reactions on top of it, so the groups' amounts can add up to more than a real face holds. One further run has a single group."}, "checks_against_measurements": ["This model missed our pass mark against published processes (70% of each outcome right, and temperatures within 50 K, better than guessing their median and 75% in order). So did an earlier version, whose cases guided its changes. It ran at its own doses, on flat faces, and is fitted to no case, but wasn't built blind to any. Growth counted, self-limited or not, at any temperature that the paper tried, unless one foreign solid stayed favoured. The figures are rev-vdW-DF2's. Its new cases are too few for a pass. Of 6 processes that grew the metal, it grew it in 3, but all of those are just old cases with one more dose. In 6 that grew an oxide or a nitride, it grew no metal, but nothing else either. For 7 precursors, its temperatures of decomposition were a mean 219 K from the published ones (42% of the absolute temperature; +162 K with its sign), or 120 K (23%; +40 K) if their carbon can become graphite, against 85 K for guessing their median. Many of the published ones are only upper bounds, and one is disputed. On the old cases, which are no test of the changes, it grew the metal in 19 of the 24 that did (RPBE in 4, and rev-vdW-DF2 in 2 if every adsorbate crowds every other), and wrongly in 3 of the 11 that didn't. It was off by 78 K (16%; +58 K) in 18 lowest reported temperatures of growth, against 47 K for guessing, and by 267 K (50%; +255 K) in 8 of decomposition, or 126 K (24%; +37 K) with graphite, against 86 K. Temperatures outside 50 to 650 °C count as those ends, and without graphite 9 of the 15 precursors didn't decompose below 650 °C. Most of the processes that grew the metal burn the ligands of Ru, Rh or Ir, and none confirms the model's growth from a chloride, or of a silicide or an aluminide.", "Against the tabulated enthalpies of 26 whole reactions of 12 precursors (halides, carbonyls and RuO₄), for each molecule of precursor, the mean absolute error was 1.57 eV (47% of the mean size) in rev-vdW-DF2, 1.59 (47%) in r²SCAN+rVV10, 1.94 (57%) in optB88-vdW and 1.76 (52%) in RPBE. Every one was too far uphill in every method, so the methods' spread doesn't show this error. VASP repeated three of them in all but RPBE, and was a further 0.05 to 0.36 eV uphill (2% to 13% of the error). In rev-vdW-DF2, 93 differences between them of over 0.3 eV (5.1 on average) were 15% off, and 95% had the right sign. So rev-vdW-DF2 missed our pass mark (0.5 eV and 15%). For 3 that burn two precursors' ligands, the mean absolute error was 5.53 eV (8.9% of the mean size) in rev-vdW-DF2, 4.46 (7.1%) in r²SCAN+rVV10, 5.67 (9.1%) in optB88-vdW and 4.88 (7.8%) in RPBE. So rev-vdW-DF2 missed our pass mark (the same).", "Against 15 barriers of small molecules on Ru, Rh, Ir and NiAl, derived from measurements (three are those of functionals that match molecular beams, one of them RPBE), the mean absolute error was 0.41 eV (46% of the mean size) in rev-vdW-DF2, 0.50 (55%) in r²SCAN+rVV10, 0.35 (39%) in optB88-vdW and 0.16 (18%) in RPBE. On average rev-vdW-DF2 put the 7 from the gas 0.56 eV (77%) too low, the 5 splittings on the surface 0.29 eV (31%) too low and the 3 recombinations 0.28 eV (22%) too high. In rev-vdW-DF2, 29 differences between them of over 0.2 eV (0.87 on average) were 58% off, and 86% had the right sign. So rev-vdW-DF2 missed our pass mark (0.2 eV and 25%, with differences under 50% off and 85% right in sign). RPBE met it. Trends between faces are barely tested. No measured case had a halogen, a precursor or a large ligand, or was on Mo or a silicide.", "Against 9 binding energies of H, O and small molecules on Ru, Rh and Ir, derived from measurements, the mean absolute error was 0.33 eV (29% of the mean size) in rev-vdW-DF2, 0.49 (43%) in r²SCAN+rVV10, 0.33 (29%) in optB88-vdW and 0.29 (25%) in RPBE. In rev-vdW-DF2, all of them were too strong. RPBE's error is mostly that of NH₃ and two alkanes, which it binds too weakly or not at all. In rev-vdW-DF2, 7 differences between them of over 0.2 eV (0.61 on average) were 25% off, and 100% had the right sign. So rev-vdW-DF2 missed our pass mark (0.2 eV and 25%, with differences under 50% off and 85% right in sign). Trends between faces are barely tested. No measured case had a halogen, a precursor or a large ligand, or was on Mo or a compound."], "this_network": {"fragments": 50, "steps": {"with a saddle": 64, "with no saddle on their lowest proposed path": 3, "with an estimated top": 2, "dropped, since a fragment of theirs falls apart by itself": 2}, "layers": 9}, "how_steps_are_given": "Each functional's list is the reaction energy and the barrier (electronic, in eV), and log10 of the rate constant per second at 200, 300 and 400 °C. All are for the bare face, and count from reactants that lie apart, so crowding changes them. A rate is the constant times each reactant's coverage, and a landing's is for one site at its dose's pressure. The bonds and the prefactor are rev-vdW-DF2's, and the prefactor goes with the electronic barrier at 300 °C. The lists of fastest steps rank only scissions, chosen transfers and desorption, and not additions or most other reverse steps, which may be faster.", "cycle": {"simulation": "rev-vdW-DF2's at 350 °C", "outcome": "self-limited growth, off the film's composition; a dose converts or removes nearly all of the main solid within reach, so the amounts may depend on that assumed depth", "its last cycle's balance for each Mo atom, to two figures, without traces but with side reactions, which an endless supply of gas can make huge": "3.1 MoF5(g) + 34 SiHCl3(g) → 0.0088 Mo5Si3(s) + 0.96 MoSi2(s) + 0.29 MoCl4(g) + 1.8 MoF4(g) + 15 SiCl4(g) + 0.2 SiCl3F(g) + 0.16 SiCl2F2(g) + 0.078 SiClF3(g) + 1.7 SiF4(g) + 0.18 SiHF3(g) + 15 SiCl2(g) + 12 H2(g) + 10 HCl(g)", "route": "One closed route along that cycle's net flows, for one unit of MoSi2. Others run beside it, so its net reaction needn't be the balance. On balance this route takes up no H2.", "net": {"reaction": "MoF5(g) + 13/2 SiHCl3(g) → MoSi2(s) + 13/4 SiCl4(g) + 5/4 SiF4(g) + 13/2 HCl(g)", "electronic energy, and free energy at 200, 300 and 400 °C with each gas at 1 bar, in eV": {"rev-vdW-DF2": [-2.17, -3.74, -4.05, -4.36], "r²SCAN+rVV10": [-2.22, -3.8, -4.11, -4.42], "optB88-vdW": [-1.4, -2.98, -3.29, -3.6], "RPBE": [-1.54, -3.11, -3.42, -3.73]}, "agreement": "The functionals agree on the sign at 300 °C, where they differ by up to 0.82 eV, or 22% of its mean size.", "by_other_methods": {"about": "Enthalpy at 298 K, partly from measurement. The gases and the solid's free atoms are in each method, in Gaussians, with rev-vdW-DF2's vibrations. The atoms condense by their elements' measured enthalpies of sublimation (CRC Handbook, 2000), and a compound forms from its elements in rev-vdW-DF2. It has no spin–orbit coupling, whose lowering of a heavy atom would put deposition further downhill. No rate or simulation uses it. Against the tabulated enthalpies of 12 reductions of gaseous halides and oxides by H₂, the mean absolute error was 0.46 eV (20% of the mean size) in ωB97M-V, 0.55 (23%) in ωB97M(2) and 0.35 (15%) in CCSD(T). So ωB97M-V missed our pass mark (0.5 eV and 15%). On the 26 reactions by which the slabs' methods were checked, the mean absolute error was 0.72 eV (21% of the mean size) in ωB97M-V, 0.85 (25%) in ωB97M(2) and 0.32 (9.4%) in CCSD(T). On the 3 that burn ligands, the mean absolute error was 1.68 eV (2.7% of the mean size) in ωB97M-V, 1.68 (2.7%) in ωB97M(2) and 0.32 (2.1%) in CCSD(T) (on the 1 that gave a value). No scored case had Rh or Ir.", "enthalpy_at_25_°C_eV": {"CCSD(T)": -4.59, "ωB97M-V": -3.61, "ωB97M(2)": -3.57}}}, "doses": [{"dose": "MoF5", "sum": "5/8 MoSi2(s) + MoF5(g) → 13/8 Mo(s) + 5/4 SiF4(g)", "steps": [{"step": "MoF5(g) → MoF5*", "rev-vdW-DF2": [-2.89, 0.0, 3.8, 3.7, 3.7], "r²SCAN+rVV10": [-3.13, 0.0, 3.6, 3.7, 3.7], "optB88-vdW": [-2.91, 0.0, 3.8, 3.7, 3.7], "RPBE": [-1.48, 0.0, 3.8, 3.7, 3.7]}, {"step": "MoF5* → MoF4* + F*", "note": "In DFT further bonds parted beyond its top.", "rev-vdW-DF2": [-0.73, 0.21, 11.0, 11.4, 11.7], "r²SCAN+rVV10": [-0.6, 0.23, 10.7, 11.2, 11.5], "optB88-vdW": [-0.73, 0.21, 10.9, 11.3, 11.6], "RPBE": [-0.98, 0.12, 12.0, 12.2, 12.3], "bonds_at_the_saddle": "Mo–F 2.96 Å", "log10_prefactor": 13.2}, {"step": "MoF4* → MoF3* + F*", "rev-vdW-DF2": [-0.45, 0.13, 11.2, 11.4, 11.6], "r²SCAN+rVV10": [-0.43, 0.14, 11.1, 11.3, 11.5], "optB88-vdW": [-0.45, 0.13, 11.2, 11.4, 11.6], "RPBE": [-0.55, 0.16, 10.8, 11.1, 11.3], "bonds_at_the_saddle": "Mo–F 3.04 Å", "log10_prefactor": 12.6}, {"step": "MoF3* → MoF2* + F*", "note": "In DFT further bonds parted beyond its top.", "rev-vdW-DF2": [-0.08, 0.08, 12.7, 12.9, 13.0], "r²SCAN+rVV10": [0.05, 0.09, 12.6, 12.8, 12.9], "optB88-vdW": [-0.08, 0.1, 12.5, 12.7, 12.8], "RPBE": [-0.26, 0.0, 13.0, 13.1, 13.1], "bonds_at_the_saddle": "Mo–F 2.54 Å", "log10_prefactor": 13.6}, {"step": "MoF2* → MoF* + F*", "rev-vdW-DF2": [-0.5, 0.07, 11.7, 11.8, 11.9], "r²SCAN+rVV10": [-0.52, 0.09, 11.5, 11.6, 11.7], "optB88-vdW": [-0.49, 0.08, 11.6, 11.8, 11.9], "RPBE": [-0.54, 0.09, 11.5, 11.6, 11.8], "bonds_at_the_saddle": "Mo–F 1.99 Å", "log10_prefactor": 12.4}, {"step": "MoF* → Mo* + F*", "rev-vdW-DF2": [0.46, 1.07, 0.5, 2.5, 3.9], "r²SCAN+rVV10": [0.5, 1.11, 0.0, 2.1, 3.6], "optB88-vdW": [0.44, 1.01, 1.1, 3.0, 4.3], "RPBE": [0.49, 1.1, 0.2, 2.3, 3.7], "bonds_at_the_saddle": "Mo–F 4.24 Å", "log10_prefactor": 11.9}, {"step": "Mo* → Mo(s)", "reaction_energy_eV": {"rev-vdW-DF2": -1.19, "r²SCAN+rVV10": -1.27, "optB88-vdW": -1.19, "RPBE": -1.09}}, {"step": "5/7 MoSi2(s) → 1/7 Mo5Si3(s) + Si*", "times": "7/8", "reaction_energy_eV": {"rev-vdW-DF2": 0.2, "r²SCAN+rVV10": 0.25, "optB88-vdW": 0.17, "RPBE": 0.26}}, {"step": "3/4 Mo5Si3(s) → 5/4 Mo3Si(s) + Si*", "times": "1/6", "reaction_energy_eV": {"rev-vdW-DF2": 0.36, "r²SCAN+rVV10": 0.43, "optB88-vdW": 0.37, "RPBE": 0.46}}, {"step": "Mo3Si(s) → 3 Mo(s) + Si*", "times": "5/24", "reaction_energy_eV": {"rev-vdW-DF2": 0.87, "r²SCAN+rVV10": 1.03, "optB88-vdW": 0.8, "RPBE": 0.95}}, {"step": "Si* + F* → SiF*", "times": "5/4", "rev-vdW-DF2": [0.08, 0.58, 6.3, 7.4, 8.2], "r²SCAN+rVV10": [0.03, 0.66, 5.4, 6.7, 7.5], "optB88-vdW": [0.04, 0.57, 6.4, 7.5, 8.2], "RPBE": [0.02, 0.62, 5.8, 7.0, 7.8], "bonds_at_the_saddle": "F–Si 1.85 Å", "log10_prefactor": 12.5}, {"step": "SiF* + F* → SiF2*", "times": "5/4", "rev-vdW-DF2": [-0.15, 0.45, 7.6, 8.4, 9.0], "r²SCAN+rVV10": [-0.18, 0.47, 7.3, 8.2, 8.8], "optB88-vdW": [-0.2, 0.46, 7.5, 8.3, 8.9], "RPBE": [-0.13, 0.52, 6.8, 7.8, 8.4], "bonds_at_the_saddle": "F–Si 1.85 Å", "log10_prefactor": 12.3}, {"step": "SiF2* + F* → SiF3*", "times": "5/4", "rev-vdW-DF2": [-0.35, 0.08, 11.5, 11.7, 11.8], "r²SCAN+rVV10": [-0.41, 0.11, 11.2, 11.4, 11.6], "optB88-vdW": [-0.4, 0.08, 11.5, 11.6, 11.7], "RPBE": [-0.32, 0.17, 10.6, 10.9, 11.1], "bonds_at_the_saddle": "Si–F 2.72 Å", "log10_prefactor": 12.4}, {"step": "SiF3* + F* → SiF4*", "times": "5/4", "rev-vdW-DF2": [0.43, 1.08, 0.5, 2.5, 3.9], "r²SCAN+rVV10": [0.26, 1.06, 0.8, 2.7, 4.1], "optB88-vdW": [0.44, 1.1, 0.4, 2.4, 3.8], "RPBE": [0.26, 1.31, -1.9, 0.5, 2.2], "bonds_at_the_saddle": "Si–F 2.03 Å", "log10_prefactor": 12.0}, {"step": "SiF4* → SiF4(g)", "times": "5/4", "rev-vdW-DF2": [0.21, 0.21, 13.0, 13.1, 13.1], "r²SCAN+rVV10": [0.28, 0.28, 12.4, 12.7, 12.9], "optB88-vdW": [0.29, 0.29, 12.2, 12.6, 12.8], "RPBE": [-0.1, 0.0, 13.0, 13.1, 13.1], "log10_prefactor": 15.0}]}, {"dose": "SiHCl3", "sum": "13/8 Mo(s) + 13/2 SiHCl3(g) → 13/8 MoSi2(s) + 13/4 SiCl4(g) + 13/2 HCl(g)", "steps": [{"step": "SiHCl3(g) → SiHCl3*", "times": "13/2", "rev-vdW-DF2": [-0.49, 0.0, 4.8, 4.8, 4.8], "r²SCAN+rVV10": [-0.52, 0.0, 4.8, 4.8, 4.8], "optB88-vdW": [-0.56, 0.0, 4.8, 4.8, 4.8], "RPBE": [0.21, 0.21, -0.8, -0.2, 0.3]}, {"step": "SiHCl3* → SiHCl2* + Cl*", "times": "13/4", "note": "Its top is the highest of several saddles.", "rev-vdW-DF2": [-1.01, 0.01, 12.0, 12.0, 12.0], "r²SCAN+rVV10": [-0.93, 0.0, 12.0, 12.0, 12.0], "optB88-vdW": [-0.89, 0.02, 11.8, 11.8, 11.9], "RPBE": [-0.76, 0.08, 11.1, 11.3, 11.4], "bonds_at_the_saddle": "Si–Cl 2.04 Å", "log10_prefactor": 12.0}, {"step": "SiHCl3* → SiCl3* + H*", "times": "13/4", "rev-vdW-DF2": [-0.91, 0.0, 12.1, 12.1, 12.1], "r²SCAN+rVV10": [-0.84, 0.0, 12.2, 12.2, 12.2], "optB88-vdW": [-0.79, 0.02, 11.9, 11.9, 11.9], "RPBE": [-0.56, 0.09, 11.1, 11.3, 11.4], "bonds_at_the_saddle": "Si–H 1.53 Å", "log10_prefactor": 12.1}, {"step": "SiHCl2* → SiHCl* + Cl*", "times": "13/4", "rev-vdW-DF2": [-0.02, 0.18, 10.6, 10.9, 11.2], "r²SCAN+rVV10": [-0.05, 0.18, 10.6, 10.9, 11.2], "optB88-vdW": [0.02, 0.21, 10.3, 10.7, 10.9], "RPBE": [0.07, 0.21, 10.3, 10.6, 10.9], "bonds_at_the_saddle": "Si–Cl 2.57 Å", "log10_prefactor": 12.5}, {"step": "SiHCl* → SiCl* + H*", "times": "13/4", "rev-vdW-DF2": [0.21, 0.21, 10.8, 11.3, 11.6], "r²SCAN+rVV10": [0.2, 0.2, 11.0, 11.4, 11.7], "optB88-vdW": [0.26, 0.26, 10.3, 10.8, 11.2], "RPBE": [0.26, 0.26, 10.3, 10.8, 11.2], "bonds_at_the_saddle": "Si–H 2.40 Å", "log10_prefactor": 13.1}, {"step": "SiCl* → Cl* + Si*", "times": "13/4", "rev-vdW-DF2": [-0.14, 0.24, 10.0, 10.4, 10.7], "r²SCAN+rVV10": [-0.07, 0.36, 8.7, 9.3, 9.8], "optB88-vdW": [-0.07, 0.27, 9.6, 10.1, 10.5], "RPBE": [0.12, 0.39, 8.4, 9.1, 9.6], "bonds_at_the_saddle": "Si–Cl 2.30 Å", "log10_prefactor": 12.5}, {"step": "SiCl3* + Cl* → SiCl4*", "times": "13/4", "note": "Its top is the highest of several saddles.", "rev-vdW-DF2": [1.21, 1.47, -3.3, -0.5, 1.4], "r²SCAN+rVV10": [1.04, 1.39, -2.5, 0.1, 2.0], "optB88-vdW": [1.14, 1.47, -3.3, -0.5, 1.4], "RPBE": [0.78, 1.41, -2.6, 0.0, 1.9], "bonds_at_the_saddle": "Si–Cl 2.14 Å", "log10_prefactor": 12.4}, {"step": "SiCl4* → SiCl4(g)", "times": "13/4", "rev-vdW-DF2": [0.43, 0.43, 11.7, 12.3, 12.7], "r²SCAN+rVV10": [0.47, 0.47, 11.3, 11.9, 12.4], "optB88-vdW": [0.54, 0.54, 10.6, 11.3, 11.9], "RPBE": [-0.3, 0.0, 13.0, 13.1, 13.1], "log10_prefactor": 16.1}, {"step": "1/2 Mo(s) + Si* → 1/2 MoSi2(s)", "times": "13/4", "reaction_energy_eV": {"rev-vdW-DF2": -0.33, "r²SCAN+rVV10": -0.4, "optB88-vdW": -0.3, "RPBE": -0.4}}, {"step": "Cl* + H* → HCl*", "times": "13/2", "rev-vdW-DF2": [0.87, 0.92, 4.7, 6.5, 7.7], "r²SCAN+rVV10": [0.9, 0.96, 4.3, 6.1, 7.4], "optB88-vdW": [0.83, 0.88, 5.1, 6.8, 8.0], "RPBE": [0.72, 0.74, 6.5, 8.0, 9.1], "bonds_at_the_saddle": "Cl–H 1.33 Å", "log10_prefactor": 14.6}, {"step": "HCl* → HCl(g)", "times": "13/2", "rev-vdW-DF2": [0.29, 0.29, 11.6, 12.0, 12.2], "r²SCAN+rVV10": [0.32, 0.32, 11.2, 11.7, 12.0], "optB88-vdW": [0.3, 0.3, 11.5, 11.9, 12.2], "RPBE": [-0.12, 0.0, 13.0, 13.1, 13.1], "log10_prefactor": 14.5}]}]}, "competing_reactions": {"fastest_steps_of_each_reactant_and_ligand": {"MoF5*": [{"step": "MoF5* → MoF4* + F*", "values": "as above"}, {"step": "MoF5* + Si* → MoF4* + SiF*", "note": "Its top isn't a converged saddle, but is held where a learned potential's was.", "rev-vdW-DF2": [-0.64, 0.84, 3.8, 5.4, 6.5], "r²SCAN+rVV10": [-0.57, 1.01, 2.0, 3.9, 5.2], "optB88-vdW": [-0.69, 0.69, 5.4, 6.7, 7.6], "RPBE": [-0.96, 0.84, 3.8, 5.4, 6.5], "log10_prefactor": 12.8}, {"step": "MoF5* + SiCl3* → MoF4* + SiCl3F*", "note": "In DFT further bonds parted beyond its top.", "rev-vdW-DF2": [0.15, 0.9, 3.7, 5.4, 6.5], "r²SCAN+rVV10": [0.09, 1.01, 2.5, 4.4, 5.7], "optB88-vdW": [0.1, 0.82, 4.5, 6.0, 7.1], "RPBE": [-0.34, 0.9, 3.7, 5.3, 6.5], "bonds_at_the_saddle": "Mo–F 1.90 Å, F–Si 2.96 Å", "log10_prefactor": 13.3}, {"step": "MoF5* → MoF5(g)", "rev-vdW-DF2": [2.89, 2.89, -10.7, -5.5, -1.9], "r²SCAN+rVV10": [3.13, 3.13, -13.2, -7.6, -3.7], "optB88-vdW": [2.91, 2.91, -11.0, -5.7, -2.1], "RPBE": [1.48, 1.48, 4.3, 6.9, 8.6], "log10_prefactor": 19.9}], "SiHCl3*": [{"step": "SiHCl3* → SiCl3* + H*", "values": "as above"}, {"step": "SiHCl3* → SiHCl2* + Cl*", "values": "as above"}, {"step": "SiHCl3* → SiHCl3(g)", "rev-vdW-DF2": [0.49, 0.49, 11.2, 12.0, 12.5], "r²SCAN+rVV10": [0.52, 0.52, 10.9, 11.7, 12.2], "optB88-vdW": [0.56, 0.56, 10.5, 11.3, 11.9], "RPBE": [-0.21, 0.0, 13.0, 13.1, 13.1], "log10_prefactor": 16.2}], "H2*": [{"step": "H2* → H2(g)", "rev-vdW-DF2": [0.38, 0.38, 11.6, 12.2, 12.5], "r²SCAN+rVV10": [0.45, 0.45, 10.9, 11.5, 12.0], "optB88-vdW": [0.32, 0.32, 12.2, 12.6, 12.9], "RPBE": [0.16, 0.16, 13.0, 13.1, 13.1], "log10_prefactor": 15.5}, {"step": "H2* → 2 H*", "rev-vdW-DF2": [0.2, 0.24, 10.7, 11.1, 11.3], "r²SCAN+rVV10": [0.16, 0.26, 11.1, 11.4, 11.6], "optB88-vdW": [0.27, 0.27, 9.9, 10.4, 10.7], "RPBE": [0.3, 0.3, 9.7, 10.2, 10.6], "bonds_at_the_saddle": "H–H 1.39 Å", "log10_prefactor": 13.2}, {"step": "H2* + F* → HF* + H*", "rev-vdW-DF2": [1.24, 1.24, 0.5, 2.7, 4.1], "r²SCAN+rVV10": [1.24, 1.26, -0.3, 1.9, 3.5], "optB88-vdW": [1.33, 1.33, -0.5, 2.2, 4.0], "RPBE": [1.23, 1.28, -0.4, 1.8, 3.4], "bonds_at_the_saddle": "H–H 1.05 Å, H–F 1.21 Å", "log10_prefactor": 13.6}]}, "the_precursor_alone": {"about": "One dose and purge of the precursor on the clean face at 400 °C, in rev-vdW-DF2's simulation.", "gases_given_off_less_taken_up_per_nm2": {"MoF5(g)": -12, "MoF4(g)": 6.9, "SiF4(g)": 3.8, "MoF6(g)": 0.14}, "left_on_each_nm2": {"F*": 18}, "one_of_its_routes": "MoF5(g) → MoF4(g) + F*", "steps": [{"step": "MoF5(g) → MoF5*", "values": "as above"}, {"step": "MoF5* → MoF4* + F*", "values": "as above"}, {"step": "MoF4* → MoF4(g)", "rev-vdW-DF2": [3.41, 3.41, -16.4, -10.3, -6.0], "r²SCAN+rVV10": [3.32, 3.32, -15.5, -9.5, -5.3], "optB88-vdW": [3.36, 3.36, -15.9, -9.9, -5.6], "RPBE": [2.08, 2.08, -2.3, 1.4, 4.0], "log10_prefactor": 19.7}]}, "by_thermodynamics": {"about": "Each reactant's most favourable overall reaction by itself or with the film, whatever its rate, among the calculated solids and this network's gases, by rev-vdW-DF2's free energy at 300 °C.", "MoF5": {"reaction": "5/4 Mo3Si(s) + MoF5(g) → 19/4 Mo(s) + 5/4 SiF4(g)", "electronic energy, and free energy at 200, 300 and 400 °C with each gas at 1 bar, in eV": {"rev-vdW-DF2": [-4.02, -3.92, -3.9, -3.89], "r²SCAN+rVV10": [-4.13, -4.03, -4.02, -4.0], "optB88-vdW": [-4.18, -4.08, -4.06, -4.05], "RPBE": [-3.56, -3.46, -3.45, -3.43]}, "agreement": "The functionals agree on the sign at 300 °C, where they differ by up to 0.61 eV, or 16% of its mean size."}, "SiHCl3": {"reaction": "5/16 Mo3Si(s) + SiHCl3(g) → 3/16 Mo5Si3(s) + 3/4 SiCl4(g) + 1/2 H2(g)", "electronic energy, and free energy at 200, 300 and 400 °C with each gas at 1 bar, in eV": {"rev-vdW-DF2": [-0.18, -0.26, -0.27, -0.28], "r²SCAN+rVV10": [-0.19, -0.27, -0.28, -0.29], "optB88-vdW": [-0.14, -0.21, -0.22, -0.23], "RPBE": [-0.11, -0.18, -0.2, -0.21]}, "agreement": "The functionals agree on the sign at 300 °C, where they differ by up to 0.08 eV, or 33% of its mean size."}, "H2": "none"}, "decomposition_in_the_gas": {"method": "Single points in Gaussian bases in our DFT code, on PBE0-D3(BJ) structures, for the single steps that a search with the learned potential OrbMol-v2 found likeliest. Saddles have transition-state theory's rates, and bonds that break without one a ceiling, from rejoining at every collision. The rates are for 10 Pa of the vapour in 100 Pa of N2, and are forward ones alone, so less is lost where the products rejoin. Surfaces, chains and routes of several steps aren't counted, and can be far faster. Against 5 measured rates of silanes' and aluminium alkyls' eliminations at high pressure, the rates were off by a mean factor of 18.1 in ωB97M-V, 19.8 in PBE0-D3(BJ) and 86.0 in r²SCAN-D4. As free-energy barriers, in ωB97M-V, 8 differences between them of over 0.2 eV (0.68 on average) were 29% off, and 100% had the right sign. So ωB97M-V missed our pass mark (tenfold, with differences under 50% off and 85% right in sign). No transition metal's rate was checked, nor the slowing at low pressure. These rates aren't in the simulation.", "MoF5": {"fastest_at_400_°C": "MoF5 → MoF4 + F", "log10 of a ceiling on the calculated channels' forward rate per second at 200, 300 and 400 °C": {"ωB97M-V": [-25.5, -18.1, -12.9], "PBE0-D3(BJ)": [-25.1, -17.8, -12.7], "r²SCAN-D4": [-29.7, -21.5, -15.8], "ωB97M(2)": [-26.7, -18.9, -13.6], "CCSD(T)": [-25.3, -17.9, -12.8]}, "notes_on_the_results": {"doubts": ["The splitting of Mo2F10 or Mo3F15 isn't counted as decomposition. In ωB97M-V, 0.483% of the formula units in 10 Pa are single MoF5 at 100 °C, and 100% at 400 °C. The total lacks their reactions with each other, and the oligomers' own channels."]}}, "SiHCl3": {"fastest_at_400_°C": "SiHCl3 → SiCl2 + HCl", "log10 of the calculated channels' forward rate per second at 200, 300 and 400 °C": {"ωB97M-V": [-18.0, -12.5, -8.6], "PBE0-D3(BJ)": [-16.2, -11.0, -7.4], "r²SCAN-D4": [-15.6, -10.5, -7.0], "ωB97M(2)": [-18.8, -13.1, -9.2], "CCSD(T)": [-18.4, -12.8, -8.9]}}, "H2": {"fastest_at_400_°C": "H2 → 2 H", "log10 of a ceiling on the calculated channels' forward rate per second at 200, 300 and 400 °C": {"ωB97M-V": [-39.8, -31.6, -25.8], "PBE0-D3(BJ)": [-38.0, -30.1, -24.5], "r²SCAN-D4": [-39.4, -31.3, -25.6], "ωB97M(2)": [-39.8, -31.6, -25.8], "CCSD(T)": [-40.2, -31.9, -26.1]}}}}, "simulated_growth": {"about": "Simulated every 25 °C. Growth is the metal's atoms a nm² in the last cycle, and counts from 0.15. It's unlimited, as in chemical vapour deposition, if it's over 30 or if a dose of the precursor by itself still deposits over a quarter as much after 200 to 1,900 s of it, on the shared steps, which lack any traps or routes that this cycle's add. That deposit may then still be changing, by tenfold or more. What one reactant deposits otherwise is named at about that share, and etching is a net loss of the metal. Such rates assume an endless supply of gas. Self-limited growth needn't be saturated, since the cycle may clear the residues that stop a reactant by itself. A window is where growth is self-limited, the metal's share of the deposit is within 9 at.% of the film's, the precursor doesn't go on depositing with its residues, and no foreign solid is named. One is named only if it's favoured at the end of every dose (in unlimited growth, of the precursor's), among the elements and the incomplete set of compounds, nearly all binary, that were calculated. The face also has to hold over one atom a nm² of each of its foreign elements, even if only in whole ligands, so a solid may be favoured within a window too. Of several, the one that gains most for each of its atoms is named, though another may be more stable. Where the cycles swing, and no solid passes that test in all of them, one that passes it in over half of them is named. All four functionals put every checked deposition from a halide, a carbonyl or RuO4 too far uphill, by about half of its enthalpy's mean size, so a lack of growth, or etching, may be false even where they agree.", "doubt": "MoF4 leaves as fast as its vapour pressure in the model allows at 100 to 125 °C in rev-vdW-DF2; 200 to 250 °C in r²SCAN+rVV10; 150 to 200 °C in optB88-vdW. That rate is an upper bound, and the pressure can be several powers of ten off, so any etching, onset or end of growth there is unsure. At 275 °C in r²SCAN+rVV10 the cycles don't settle, but swing, and their mean is given. Such swings need the model's uniform layer, and may not be real. In rev-vdW-DF2 at 325 to 400 °C a dose converts or removes nearly all of the main solid in the one layer within reach, so with a deeper reach it might go on. Near or below the simulated amounts of F*, DFT's layers rebuild the face or react, so their saturation is unsure, and a real face may go on reacting.", "rev-vdW-DF2": {"outcomes": {"50 to 75 °C": "no growth of Mo3Si", "100 to 125 °C": "self-limited growth, off the film's composition", "150 to 225 °C": "no growth of Mo3Si", "250 to 300 °C": "etching", "325 to 650 °C": "self-limited growth, off the film's composition; a dose converts or removes nearly all of the main solid within reach, so the amounts may depend on that assumed depth"}, "°C": [100, 150, 200, 250, 300, 350, 400], "Mo in a cycle": [0.28, 0.049, -0.019, -0.24, -0.41, 8.3, 9.6], "Si in a cycle": [0.023, 0, -0.0064, -0.079, -0.14, 16, 18], "Mo from the precursor alone": [0, 0, 0, 0, 0, 0, 0], "still_changing_in_the_last_cycle": "50 to 75 °C", "at_75_°C_where_the_cycles_give_no_growth": {"left_on_each_nm2": {"Cl*": 5.8, "MoF*": 5.3, "SiCl3*": 0.5, "SiCl2F*": 0.17}}}, "r²SCAN+rVV10": {"outcomes": {"50 to 100 °C": "no growth of Mo3Si", "125 to 225 °C": "self-limited growth, off the film's composition", "250 °C": "no growth of Mo3Si", "275 °C": "etching; a dose converts or removes nearly all of the main solid within reach, so the amounts may depend on that assumed depth", "300 to 650 °C": "self-limited growth, off the film's composition; a dose converts or removes nearly all of the main solid within reach, so the amounts may depend on that assumed depth"}, "°C": [100, 150, 200, 250, 300, 350, 400], "Mo in a cycle": [0.14, 0.58, 1.8, -0.032, 6.1, 4.8, 5.3], "Si in a cycle": [0.28, 0.076, 0.084, -0.011, 12, 9.6, 11], "Mo from the precursor alone": [0, 0.0075, 0, 0, 0, 0, 0], "still_changing_in_the_last_cycle": "75 °C", "where_the_layer_swings_from_cycle_to_cycle_so_that_the_last_ones'_mean_is_given": "275 °C", "at_100_°C_where_the_cycles_give_no_growth": {"left_on_each_nm2": {"MoF*": 5.2, "Cl*": 3.4, "SiCl3*": 1.2, "Si*": 0.38}}}, "optB88-vdW": {"outcomes": {"50 °C": "no growth of Mo3Si, with solid MoCl2 favoured", "75 °C": "no growth of Mo3Si", "100 to 175 °C": "self-limited growth, off the film's composition", "200 °C": "no growth of Mo3Si", "225 to 275 °C": "etching", "300 to 600 °C": "self-limited growth, off the film's composition; a dose converts or removes nearly all of the main solid within reach, so the amounts may depend on that assumed depth", "625 to 650 °C": "self-limited growth; a dose converts or removes nearly all of the main solid within reach, so the amounts may depend on that assumed depth"}, "°C": [100, 150, 200, 250, 300, 350, 400], "Mo in a cycle": [0.18, 0.61, -0.096, -0.6, 4.3, 7.7, 9.1], "Si in a cycle": [0, 0, -0.032, -0.2, 5.5, 14, 16], "Mo from the precursor alone": [0.022, 0.075, 0, 0, 0, 0, 0], "at_75_°C_where_the_cycles_give_no_growth": {"left_on_each_nm2": {"Cl*": 7.3, "MoF3*": 2.5, "MoF*": 1.7, "F*": 1.2}, "most_limiting_step": "None was confirmed. Making MoF* → Mo* + F* ten times faster both ways raises the growth a few cycles later from 0.094 to 0.15, the most of 17 tried that pile up no residue, but that gain fades. Over the last 20 of 200 more cycles the mean growth is 0.094 with that haste, and 0.093 without. No other step was followed so long."}}, "RPBE": {"outcomes": {"50 to 275 °C": "no growth of Mo3Si", "300 to 375 °C": "etching", "400 to 650 °C": "etching; a dose converts or removes nearly all of the main solid within reach, so the amounts may depend on that assumed depth"}, "°C": [100, 150, 200, 250, 300, 350, 400], "Mo in a cycle": [0, 0, 0, -0.017, -0.43, -1.4, -3.0], "Si in a cycle": [0, 0, 0, -0.0055, -0.14, -0.45, -1.0], "Mo from the precursor alone": [0, 0, 0, 0, 0, "etches all within reach", "etches all within reach"], "where_the_film_loses_almost_only_Si,_which_can't_last": "50 to 75 °C", "at_275_°C_where_the_cycles_give_no_growth": {"left_on_each_nm2": {"F*": 7.9}}}, "rev-vdW-DF2, if every adsorbate crowds every other": {"50 to 300 °C": "no growth of Mo3Si", "325 to 425 °C": "self-limited growth, off the film's composition; a dose converts or removes nearly all of the main solid within reach, so the amounts may depend on that assumed depth", "450 to 525 °C": "self-limited growth, off the film's composition", "550 to 650 °C": "self-limited growth, off the film's composition; a dose converts or removes nearly all of the main solid within reach, so the amounts may depend on that assumed depth"}, "rev-vdW-DF2, if a metal atom can join or leave the film with one halogen, as at a kink": {"50 to 75 °C": "no growth of Mo3Si", "100 to 250 °C": "self-limited growth, off the film's composition", "275 °C": "no growth of Mo3Si", "300 °C": "etching", "325 °C": "self-limited growth, off the film's composition; a dose converts or removes nearly all of the main solid within reach, so the amounts may depend on that assumed depth", "350 to 650 °C": "etching; a dose converts or removes nearly all of the main solid within reach, so the amounts may depend on that assumed depth"}}, "one_simulated_cycle": {"about": "Cycle 4 of rev-vdW-DF2's simulation at 350 °C, on each nm². Only the largest amounts are given.", "doses": [{"dose": "MoF5", "gases_given_off_less_taken_up": {"MoF5(g)": -26, "MoF4(g)": 15, "SiF4(g)": 13, "MoF6(g)": 0.18, "SiF2(g)": 0.0097}, "left_after_its_purge": {"F*": 18}, "change_in_solids": {"Mo(s)": 16, "MoSi2(s)": -4.9, "Mo5Si3(s)": -0.045}}, {"dose": "SiHCl3", "gases_given_off_less_taken_up": {"SiHCl3(g)": -280, "SiCl4(g)": 120, "SiCl2(g)": 120, "H2(g)": 99, "HCl(g)": 83, "MoCl4(g)": 2.4, "SiF4(g)": 1.8}, "left_after_its_purge": {"Cl*": 3.6, "Si*": 1.9, "SiCl*": 0.071}, "change_in_solids": {"Mo(s)": -16, "MoSi2(s)": 13}}, {"dose": "H2", "gases_given_off_less_taken_up": {"HCl(g)": 3.7, "H2(g)": -1.9}, "left_after_its_purge": {"Si*": 2.7}, "change_in_solids": {"MoSi2(s)": -0.56, "Mo5Si3(s)": 0.11}}]}, "simulated_window_up_to_400_°C": {"rev-vdW-DF2": "none", "r²SCAN+rVV10": "none", "optB88-vdW": "none", "RPBE": "none", "agreement": "No functional has one.", "rev-vdW-DF2, if every adsorbate crowds every other": "none", "rev-vdW-DF2, if a metal atom can join or leave the film with one halogen, as at a kink": "none", "self-limited growth, without the window's other conditions": {"rev-vdW-DF2": "100 to 125 and 325 to 400 °C", "r²SCAN+rVV10": "125 to 225 and 300 to 400 °C", "optB88-vdW": "100 to 175 and 300 to 400 °C", "RPBE": "none"}}}